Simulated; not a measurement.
{"material": "amorphous SiO₂/largely crystalline HfO₂ with an oxide layer of 50% Al and 50% Tc", "family": "dipole layers between amorphous silica and largely crystalline hafnia", "design": {"dopant": "Tc", "codopant": "Al", "share": 50}, "added_cations_1e14_per_cm2": {"Al": 3.63, "Tc": 3.63}, "method": "Learned potentials made this structure. NEP89 quenched the two films, and PET-MAD relaxed them, and then, with every mass set to 25 u, melted the middle of the stack at 5000 K, held it at 3200 K for 4.5 ps, cooled it to 1400 K in 9 ps and then to 100 K, and relaxed it. r²SCAN at 500 eV (PAW, Γ point, dipole correction) then relaxed it for up to 12 steps, towards 0.12 eV/Å. Atoms tagged 0 stayed where the potentials put them, and those tagged 2 moved as one body. The undoped stacks' and crystalline oxides' values were calculated beforehand in the DFT code, with the same PAW files. A threshold shift is the vacuum step of a blank, which is the same stack with a layer of HfO₂, less this stack's. In trials with Tc alone, no chain of bonds joined the silica to the hafnia in 8 of 11 cells. The shift of such a cell is that of two separate faces with the oxide between them, and not of a bonded gate stack.", "check_against_measurements": "This method missed its check: for six elements, differences between mean shifts were 0.32 V off, where 0.25 was allowed and predicting no change gives 0.44. That supports a large change's direction, and not its size. The other quantities are unchecked. Measured with Al alone, in other stacks: +40 mV for each 10¹⁴/cm² (Suarez-Segovia et al., IEEE Electron Device Letters), and +0.12 V for 0.56 nm of its oxide (Zheng et al., IEEE Transactions on Electron Devices, 2022). No measured shift was compared for Tc.", "limits": "There is no silicon channel, gate metal or fixed charge, and the layer was put at the interface by hand. The potentials have no explicit long-range electrostatics. PET-MAD's energies favour large dipoles more than r²SCAN's do, so it probably exaggerates differences between layers. The slab's free faces can set its gap. The melt's height is fixed by an assumed volume for each oxide, which the added thickness mostly repeats.", "note": "This is one small glass. Its step scatters from glass to glass by 0.6 to 1.2 V, depending on the layer, so only the mean of many is a prediction. A state's shares are as the DFT code divides it among the atoms, and another division would give other shares.", "zero_of_the_shifts": "The blank only adds HfO₂ to HfO₂, which should shift nothing, yet its vacuum step lies 0.26 ± 0.05 V from that of the stack with no layer, for an unknown cause. So the zero of these shifts is unsure by about that much, and those from the blank were mostly more negative than the measured ones.", "r2SCAN": {"vacuum_step_hafnia_less_silica_eV": -2.695, "slab_gap_eV": 0.804, "highest_filled_state_shares": {"O": 0.95, "Si": 0.05, "Hf": 0.0, "Al": 0.0, "Tc": 0.0}, "lowest_empty_state_shares": {"O": 0.48, "Si": 0.0, "Hf": 0.03, "Al": 0.0, "Tc": 0.49}, "threshold_shift_V": 1.05, "largest_force_left_eV_per_angstrom": 0.092, "dopants": {"Al": {"effective_coordination_number": 4.5, "oxygen_bond_angstrom": 1.817, "share_of_its_oxygens_on_Si": 0.11, "share_of_its_oxygens_on_Hf": 0.79}, "Tc": {"effective_coordination_number": 4.18, "oxygen_bond_angstrom": 1.742, "share_of_its_oxygens_on_Si": 0.11, "share_of_its_oxygens_on_Hf": 0.39}}, "Si_O_Si_bridges": 46, "oxygens_on_one_Si": 4, "O_O_bonds": 0}, "structure_from_the_learned_potentials": {"cell_angstrom": [10.5, 10.5, 30.0], "elements": "O Si Si O O Si Si O O Si O O Si O O O O O Si O O O O O O O O O Si O O Si O O O Si Si O O O Si O O O Si O O Si O O Si Si Si O Si O O O O Si O O Si Si Si O Si Si O O O O O O Hf O Hf Hf O O O O Hf Hf O Hf O O O O O O Hf Hf O O Hf Hf O O Hf O O Hf Hf O O O O Hf Hf O O Hf O O Hf O O O O O Hf O O Hf O Hf O Hf O O O O Hf O O O Hf O O O O Hf O O Al O O O O O O O O O Tc Al O O O Tc Tc Al O Tc O O O O O Al", "tags": "0111010000010110100011110101010100000000111101111010001110010101110110011122112221212211122212112211221222211112112111221212121112222212112211211111111111111111111111111111", "positions_angstrom": [[0.079, 10.281, 7.525], [9.202, 7.054, 12.263], [6.967, 5.858, 10.651], [1.113, 3.382, 9.582], [1.404, 2.57, 7.321], [6.855, 3.135, 9.028], [5.028, 10.358, 6.889], [2.867, 2.865, 5.211], [10.083, 4.404, 7.544], [9.795, 4.608, 5.933], [2.537, 8.238, 8.293], [8.28, 2.593, 9.634], [1.362, 2.436, 5.699], [9.0, 8.174, 11.087], [4.372, 0.261, 10.785], [9.0, 10.304, 5.365], [7.18, 7.081, 9.593], [5.268, 10.115, 8.468], [1.043, 3.939, 8.121], [8.203, 4.44, 5.582], [8.647, 9.119, 8.76], [5.571, 6.106, 11.45], [7.943, 7.56, 18.02], [0.866, 9.117, 9.988], [4.459, 1.349, 6.585], [1.537, 1.069, 11.073], [0.972, 0.906, 5.309], [4.46, 8.162, 10.224], [0.024, 10.211, 5.887], [1.617, 4.353, 11.778], [4.045, 9.175, 6.356], [4.631, 1.866, 10.959], [6.815, 3.069, 7.365], [0.403, 8.743, 5.366], [2.076, 5.134, 7.726], [9.358, 0.05, 8.577], [3.682, 5.298, 7.948], [0.218, 3.483, 5.172], [10.279, 6.094, 5.483], [7.656, 1.917, 5.246], [4.208, 6.632, 10.737], [0.23, 6.499, 12.33], [8.171, 5.846, 11.758], [3.28, 2.71, 11.047], [0.621, 7.326, 6.106], [3.957, 5.572, 9.513], [5.541, 1.872, 12.373], [5.162, 9.599, 10.0], [6.716, 9.498, 10.504], [2.228, 7.192, 5.895], [0.588, 10.28, 11.097], [4.264, 2.882, 6.057], [7.805, 0.562, 6.111], [8.265, 0.832, 7.656], [9.038, 2.01, 10.932], [5.613, 2.337, 9.717], [6.828, 4.624, 9.633], [6.435, 10.212, 6.106], [4.238, 3.925, 7.314], [1.463, 5.915, 11.453], [4.31, 6.599, 7.194], [1.11, 6.471, 9.924], [3.308, 7.849, 6.904], [1.528, 2.825, 11.064], [1.129, 7.814, 9.003], [10.297, 2.7, 11.582], [7.058, 3.302, 5.794], [7.869, 8.471, 9.999], [2.928, 6.614, 11.728], [5.545, 3.432, 5.177], [0.199, 7.421, 7.69], [9.714, 0.586, 10.119], [7.476, 8.918, 20.449], [1.723, 4.565, 17.402], [4.177, 3.87, 23.302], [0.295, 3.873, 24.776], [5.434, 9.101, 20.468], [0.57, 5.766, 20.757], [5.592, 5.625, 22.819], [3.062, 5.62, 23.014], [2.736, 0.369, 24.825], [3.667, 9.174, 19.224], [6.84, 2.119, 24.402], [0.535, 2.066, 20.522], [8.314, 5.621, 23.014], [6.841, 9.119, 24.402], [4.351, 7.403, 16.957], [1.609, 4.071, 20.697], [1.709, 7.382, 20.376], [7.986, 7.369, 24.826], [5.546, 3.873, 24.774], [5.589, 2.123, 22.817], [3.136, 0.672, 18.777], [1.592, 9.118, 24.404], [2.909, 9.957, 14.835], [9.6, 3.836, 21.081], [1.591, 5.619, 24.405], [4.178, 7.371, 23.303], [7.391, 6.163, 20.361], [6.458, 3.928, 20.098], [1.591, 2.12, 24.402], [0.295, 0.373, 24.776], [8.252, 10.492, 13.965], [9.428, 3.87, 23.302], [9.427, 7.372, 23.302], [0.294, 7.375, 24.778], [0.34, 2.124, 22.819], [4.32, 2.346, 19.193], [9.7, 0.252, 21.134], [6.125, 0.198, 16.806], [5.391, 5.641, 20.587], [3.064, 9.119, 23.014], [5.911, 9.863, 13.064], [8.325, 4.467, 19.647], [7.986, 0.369, 24.825], [4.506, 7.401, 21.209], [10.053, 7.695, 17.293], [4.263, 3.876, 21.237], [2.736, 7.367, 24.827], [3.063, 2.122, 23.013], [6.226, 10.146, 18.74], [8.313, 9.121, 23.014], [3.144, 7.307, 18.674], [2.737, 3.869, 24.828], [10.255, 2.838, 16.261], [9.427, 0.371, 23.301], [4.59, 0.366, 21.094], [5.588, 2.19, 20.727], [9.763, 1.718, 19.018], [4.176, 0.371, 23.301], [5.544, 0.374, 24.775], [0.342, 5.625, 22.82], [8.313, 2.121, 23.012], [5.544, 7.374, 24.778], [0.548, 9.143, 20.733], [0.341, 9.124, 22.818], [7.349, 1.437, 20.447], [0.349, 0.427, 14.815], [6.842, 5.619, 24.404], [5.592, 9.123, 22.819], [1.942, 2.361, 19.089], [7.989, 0.909, 17.374], [7.987, 3.869, 24.827], [8.254, 0.1, 19.42], [9.757, 5.978, 19.224], [7.972, 1.479, 12.006], [9.072, 2.293, 17.488], [1.491, 7.484, 17.658], [6.424, 8.789, 16.186], [4.282, 0.626, 17.105], [1.683, 0.252, 20.405], [10.008, 5.8, 16.314], [1.677, 0.173, 17.357], [9.694, 7.44, 21.252], [6.507, 5.906, 16.448], [5.555, 7.242, 19.015], [0.584, 4.428, 16.164], [9.72, 9.369, 14.067], [9.803, 8.918, 19.092], [2.442, 2.11, 15.395], [3.705, 5.367, 19.273], [6.769, 0.76, 13.324], [1.88, 0.535, 15.606], [3.099, 3.688, 19.717], [8.921, 7.826, 13.626], [6.15, 7.326, 17.209], [6.271, 1.312, 14.927], [1.349, 4.58, 14.699], [0.098, 9.792, 12.517], [9.959, 8.804, 15.786], [8.305, 3.779, 17.862], [8.457, 7.517, 19.857]]}, "structure_after_r2SCAN": {"cell_angstrom": [10.5, 10.5, 30.0], "elements": "O Si Si O O Si Si O O Si O O Si O O O O O Si O O O O O O O O O Si O O Si O O O Si Si O O O Si O O O Si O O Si O O Si Si Si O Si O O O O Si O O Si Si Si O Si Si O O O O O O Hf O Hf Hf O O O O Hf Hf O Hf O O O O O O Hf Hf O O Hf Hf O O Hf O O Hf Hf O O O O Hf Hf O O Hf O O Hf O O O O O Hf O O Hf O Hf O Hf O O O O Hf O O O Hf O O O O Hf O O Al O O O O O O O O O Tc Al O O O Tc Tc Al O Tc O O O O O Al", "tags": "0111010000010110100011110101010100000000111101111010001110010101110110011122112221212211122212112211221222211112112111221212121112222212112211211111111111111111111111111111", "positions_angstrom": [[0.079, 10.281, 7.525], [9.179, 7.042, 12.263], [6.941, 5.87, 10.656], [1.048, 3.399, 9.581], [1.404, 2.57, 7.321], [6.884, 3.161, 9.001], [5.028, 10.358, 6.889], [2.867, 2.865, 5.211], [10.083, 4.404, 7.544], [9.795, 4.608, 5.933], [2.537, 8.238, 8.293], [8.368, 2.7, 9.538], [1.362, 2.436, 5.699], [8.97, 8.192, 11.122], [4.38, 0.312, 10.773], [9.0, 10.304, 5.365], [7.175, 7.093, 9.606], [5.268, 10.115, 8.468], [1.043, 3.939, 8.121], [8.203, 4.44, 5.582], [8.642, 9.132, 8.8], [5.554, 6.144, 11.458], [8.026, 8.437, 17.822], [0.852, 9.142, 9.973], [4.459, 1.349, 6.585], [1.574, 1.11, 11.038], [0.972, 0.906, 5.309], [4.433, 8.199, 10.24], [0.024, 10.211, 5.887], [1.626, 4.376, 11.765], [4.045, 9.175, 6.356], [4.623, 1.924, 10.85], [6.815, 3.069, 7.365], [0.403, 8.743, 5.366], [2.076, 5.134, 7.726], [9.358, 0.05, 8.577], [3.682, 5.298, 7.948], [0.218, 3.483, 5.172], [10.279, 6.094, 5.483], [7.656, 1.917, 5.246], [4.193, 6.663, 10.734], [0.206, 6.502, 12.319], [8.145, 5.846, 11.766], [3.28, 2.775, 10.918], [0.621, 7.326, 6.106], [3.947, 5.599, 9.516], [5.519, 2.086, 12.246], [5.15, 9.625, 10.002], [6.693, 9.506, 10.546], [2.228, 7.192, 5.895], [0.604, 10.343, 11.043], [4.264, 2.882, 6.057], [7.805, 0.562, 6.111], [8.265, 0.832, 7.656], [9.087, 2.092, 10.839], [5.653, 2.312, 9.632], [6.785, 4.629, 9.655], [6.435, 10.212, 6.106], [4.238, 3.925, 7.314], [1.458, 5.937, 11.447], [4.31, 6.599, 7.194], [1.104, 6.502, 9.93], [3.308, 7.849, 6.904], [1.537, 2.857, 11.034], [1.126, 7.829, 8.992], [10.321, 2.709, 11.594], [7.058, 3.302, 5.794], [7.846, 8.487, 10.024], [2.916, 6.644, 11.732], [5.545, 3.432, 5.177], [0.199, 7.421, 7.69], [9.742, 0.637, 10.09], [7.667, 9.935, 20.218], [2.292, 5.363, 17.015], [4.382, 4.89, 23.052], [0.5, 4.893, 24.527], [5.629, 10.125, 20.245], [0.74, 6.752, 20.516], [5.798, 6.645, 22.569], [3.268, 6.64, 22.764], [2.942, 1.389, 24.575], [3.872, 10.216, 18.988], [7.046, 3.139, 24.153], [0.742, 3.074, 20.281], [8.519, 6.641, 22.764], [7.047, 10.139, 24.153], [4.579, 8.23, 16.774], [1.823, 5.098, 20.458], [1.882, 8.383, 20.165], [8.191, 8.389, 24.576], [5.751, 4.893, 24.524], [5.795, 3.143, 22.567], [3.281, 1.674, 18.467], [1.797, 10.138, 24.154], [2.799, 10.554, 14.652], [9.8, 4.884, 20.819], [1.797, 6.639, 24.155], [4.384, 8.391, 23.054], [7.614, 7.135, 20.15], [6.602, 4.955, 19.709], [1.797, 3.14, 24.152], [0.501, 1.393, 24.526], [8.21, 10.633, 13.777], [9.634, 4.89, 23.052], [9.633, 8.392, 23.053], [0.5, 8.395, 24.529], [0.546, 3.144, 22.569], [4.495, 3.338, 18.936], [9.883, 1.252, 20.884], [6.317, 1.219, 16.624], [5.616, 6.649, 20.348], [3.269, 10.139, 22.764], [5.77, 10.216, 13.171], [8.502, 5.428, 19.36], [8.192, 1.389, 24.575], [4.656, 8.415, 20.949], [10.358, 8.477, 17.159], [4.486, 4.872, 20.988], [2.942, 8.387, 24.577], [3.268, 3.142, 22.763], [6.424, 11.224, 18.578], [8.518, 10.141, 22.764], [3.392, 8.308, 18.58], [2.943, 4.889, 24.578], [10.62, 3.746, 16.071], [9.632, 1.391, 23.051], [4.818, 1.392, 20.881], [5.781, 3.204, 20.455], [9.978, 2.735, 18.784], [4.382, 1.391, 23.052], [5.75, 1.394, 24.525], [0.548, 6.645, 22.57], [8.519, 3.141, 22.763], [5.75, 8.394, 24.528], [0.72, 10.148, 20.479], [0.547, 10.144, 22.568], [7.601, 2.574, 20.179], [0.388, 1.342, 14.649], [7.047, 6.639, 24.154], [5.797, 10.143, 22.57], [2.118, 3.38, 18.857], [8.211, 1.911, 17.168], [8.193, 4.889, 24.577], [8.452, 1.158, 19.2], [9.952, 6.98, 18.935], [7.91, 1.593, 11.802], [9.332, 3.274, 17.22], [1.785, 8.426, 17.463], [6.58, 9.795, 16.005], [4.47, 1.604, 16.854], [1.859, 1.251, 20.162], [10.496, 6.612, 16.138], [1.808, 1.172, 17.134], [9.874, 8.438, 21.001], [6.744, 6.946, 16.061], [5.719, 8.258, 18.808], [1.059, 5.258, 15.871], [9.58, 9.449, 13.844], [9.957, 9.852, 18.835], [2.678, 2.802, 14.908], [3.909, 6.362, 19.059], [6.77, 1.042, 13.195], [1.938, 1.338, 15.313], [3.304, 4.688, 19.457], [8.911, 7.829, 13.631], [6.351, 8.294, 16.934], [6.554, 1.973, 14.687], [1.735, 5.398, 14.366], [0.099, 9.908, 12.478], [10.087, 9.403, 15.544], [8.559, 4.766, 17.57], [8.619, 8.528, 19.636]]}, "run_times": ["melt and quench of 2 cells with the learned potential PET-MAD, 64 runs (172 atoms): 3,551 to 6,414 s each on 4 vCPUs (AMD EPYC, Intel Xeon).", "r²SCAN relaxation, 128 runs (172 atoms): 168 to 1,793 s each on 16 vCPUs (AMD EPYC, Intel Xeon).", "HSE06 single point, 2 runs (172 atoms): 1,101 to 1,253 s each on 16 vCPUs (AMD EPYC, Intel Xeon)."]}